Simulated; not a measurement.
{"formula": "ZrPd15Sn4", "space_group": "P4/mmm", "property": "optical response and colour of a metal", "method": {"name": "r²SCAN", "program": "dft", "known_error": "In our tests on 21 metals, its reflectance near 633 nm missed the measured one by 4 percentage points in the median, but by 19 to 28 in copper, TiN and AuAl₂, and in an earlier test by 38 in VN."}, "notes": ["The spectrum is that of independent particles, without local fields or spin–orbit coupling. The free electrons' damping isn't calculated, but taken as 0.1 eV. The transitions between bands are smeared by 0.1 eV, and their lifetimes, which would smooth peaks and dips, are left out.", "A reflectance is a flat surface's at normal incidence, and the colour is that of its mirror reflection in daylight. They and ε are means over polarisations. The film is free-standing and has that mean ε, and the sunlight is AM1.5G. The sphere is far smaller than the wavelength, and a value for a range is a mean over photon energy.", "The lowest plasmon is taken as the first energy at which ε₁ rises through zero with an ε₂ under 2, or under 5 if that zero is sharp."], "values": {"unscreened_plasma_energy_of_free_electrons_eV": 2.25, "least_unscreened_plasma_energy_over_polarisations_eV": 1.61, "polarisation_of_plasmon_and_onset": "across c", "lowest_plasmon_eV": null, "interband_onset_eV": null, "reflectance_percent": {"450 nm": 60, "550 nm": 65, "633 nm": 65, "650 nm": 65}, "permittivity_at_633_nm": {"ε1": -6.3, "ε2": 35}, "interband_ε2": {"0.5 eV": 42, "0.75 eV": 50, "1 eV": 40, "1.25 eV": 42, "1.5 eV": 47, "2 eV": 33, "3 eV": 13, "5 eV": 6.6}, "plasmonic_quality_−ε1/ε2_at_633_nm": 0.18, "colour_CIELAB": {"L*": 84, "a*": 0, "b*": 3, "C*": 3}, "sunlight_absorbed_by_an_opaque_piece_percent": 37, "daylight_through_a_10_nm_film_percent": 15, "width_of_hyperbolic_range_eV": 0.0, "absorption_of_a_small_sphere_in_water_um2_per_um3": {"400 to 700 nm": 13, "700 to 1350 nm": 2.8}, "mean_interband_ε2_from_800_to_2500_nm": 45}, "structure": {"cell": {"a": 4.003, "c": 19.994}, "sites": [["Zr", "1a", 0, 0, 0], ["Pd", "1c", 0.5, 0.5, 0], ["Pd", "2e", 0, 0.5, 0.5], ["Pd", "2h", 0.5, 0.5, 0.1992], ["Pd", "2h", 0.5, 0.5, 0.3995], ["Pd", "4i", 0, 0.5, 0.0987], ["Pd", "4i", 0, 0.5, 0.2997], ["Sn", "2g", 0, 0, 0.2014], ["Sn", "2g", 0, 0, 0.4006]], "relaxed_in": "r²SCAN", "starting_structure": "a calculated one from the Alexandria database"}, "ground_state": {"method": "r²SCAN", "program": "dft", "energy_above_hull_meV_per_atom": 0, "magnetic_order": "none"}, "notes_on_the_results": {"notes": ["The free electrons' plasma energy is 2.25 eV (2.5 across c and 1.6 along c). The plasmon is given for light polarised across c, where the crystal conducts best. That polarisation's ε₁ first rises through zero at 0.33 eV, but with an ε₂ of 52 that is too damped to count as a plasmon. That polarisation has no plasmon up to 24 eV.", "Up to 8 eV, the mean ε₂ of the transitions between bands has local peaks of 52 at 0.7 eV and 47 at 1.5 eV. For light polarised across c, the ε₂ of the transitions between bands is already over 1 at 0.3 eV, the lowest energy that is looked at, so no onset is given.", "The absorption of a small sphere of it in water has no strong, clear peak between 0.5 and 5 eV, but rises to 74 μm² per μm³ by 5 eV. The sphere's plasmon needs ε₁ near −3.5 and a small ε₂."]}, "run_times": {"this_property": ["r²SCAN single point with independent-particle optics (20 atoms, 256 k-points, 128-point k-mesh for the optics, 348 bands, k·p interpolation between the k-points): 1.8 min on 16 vCPUs (Intel Xeon)."]}}